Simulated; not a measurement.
{"material": "amorphous Cu₇₀Mo₃₀", "family": "amorphous metals", "design": {"base": "Cu", "second": "Mo", "second_percent": 30, "third": null, "third_percent": 0, "fourth": null, "fourth_percent": 0}, "nominal_atomic_percent": {"Cu": 70.0, "Mo": 30.0}, "method": "The learned potential PET-MAD-S 1.6 cooled 6 melts of about 100 atoms (starting temperature 1700 to 2000 K) at 14 to 16 K/ps, with its pressure corrected to DFT's, to 45% of their starting temperature, and then to 300 K in a few ps. r²SCAN then relaxed each glass's atoms and volume at 0 K. So fast a quench leaves more disorder than a real glass has, and the composition may really crystallise or unmix. VASP then calculated the cells in r²SCAN at one k-point, without spin. A cell counts as relaxed if no force is over 0.15 eV/Å. For the moduli, our DFT code relaxed the atoms of each cell further, to a tolerance of 0.01 eV/Å, in r²SCAN at one k-point, at VASP's volume and with spin treated as in VASP. In the cells that gave moduli, no atom moved by more than 0.12 Å. Our DFT code then relaxed the atoms again under each of six strains, at ±1%. A cell gives no moduli if an atom then moves by over 0.15 Å. The cells that stay elastic may be stiffer than the others. A standard error from two or three cells can be far too small. One k-point is coarse for a metal, so a finer mesh could move the moduli either way. The moduli are Voigt's averages, an upper bound. Neighbours are counted within the mean of their solid-angle shells, and their means are over the atoms. The mean bond length averages each kind of bond's median. The formation energy is from the elements' crystals and molecules, whose runs had their own cutoff and k-meshes, with no correction.", "check_against_measurements": {"summary": "Against measurements on amorphous metals, this method's mean error, and its root-mean-square error in a change, were: density 3% high and 9% (31 cases); Young's modulus 9% low and 17% (58 cases, and 2 with no value). Over amorphous materials of all sorts, they were 1% high and 2% for 50 bond lengths, and 1% high and 13% for 53 coordination numbers. No formation energy or thermal conductivity was compared. Magnetisations were compared almost only for alloys rich in Fe, Co and Ni. The spins start parallel, so a dilute alloy can keep a moment here and really be no ferromagnet, as Co₄₅Y₅₅ did, with 0.12 T. Moduli for which DFT relaxed the atoms under strain, as here, weren't compared with measurements. In those that were, a learned potential proposed how the atoms shift, which relaxes them less fully, and so gives stiffer values. So this record's method is probably further below measured moduli, on average, than that comparison shows.", "properties": {"density": {"bar": "missed, with an error in a change of 9%, against a bar of 5.5% and 80% for predicting no change", "least_change_taken_as_resolved": "10%"}, "Young's modulus": {"bar": "unchecked", "least_change_taken_as_resolved": "22%"}}}, "caution": "Some of these results are doubtful; see the notes after them.", "density_g_per_cm3": {"mean": 9.292, "standard_error": 0.008, "cells": 6}, "youngs_modulus_gpa": {"mean": 97.163, "standard_error": 3.244, "cells": 3}, "mean_coordination": {"mean": 12.347, "standard_error": 0.047, "cells": 6}, "mean_bond_length_angstrom": {"mean": 2.647, "standard_error": 0.001, "cells": 6}, "formation_energy_ev_per_atom": {"mean": 0.234, "standard_error": 0.001, "cells": 6}, "reuss_lower_bound_on_youngs_modulus_gpa": 82.289, "neighbours": {"Cu": {"Cu": {"number": 9.381, "median_distance_angstrom": 2.536}, "Mo": {"number": 2.569, "median_distance_angstrom": 2.75}}, "Mo": {"Cu": {"number": 5.994, "median_distance_angstrom": 2.75}, "Mo": {"number": 7.278, "median_distance_angstrom": 2.811}}}, "notes_on_the_results": {"known_limit": "A later test found that the cells of amorphous Cu₇₀Mo₃₀ have partly unmixed. On average, Cu is 90% of the atoms in a cell's richer half and 48% in the other, where a random mix would give about 77% and 63%. The means over the cells may therefore depend on their size, and needn't be a uniform film's.", "remarks": ["Cell 1 gave no elastic constants. An atom moved by over 0.15 Å under a strain of 1%, which doesn't count as elastic.", "Cell 3 gave no elastic constants. An atom moved by over 0.15 Å under a strain of 1%, which doesn't count as elastic.", "Cell 5 gave no elastic constants. An atom moved by over 0.15 Å under a strain of 1%, which doesn't count as elastic."]}, "run_times": ["tight r²SCAN relaxation in our DFT code, 6 runs (100 atoms): 29 to 76 s each on 16 vCPUs (AMD EPYC, Intel Xeon).", "r²SCAN relaxations in our DFT code at a strain of each sign, 26 runs (100 atoms): 50 to 239 s each on 16 vCPUs (AMD EPYC, Intel Xeon)."]}